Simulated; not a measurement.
{"formula": "Sc3SnB", "space_group": "Pm-3m", "property": "optical response and colour of a metal", "method": {"name": "r²SCAN", "program": "dft", "known_error": "In our tests on 21 metals, its reflectance near 633 nm missed the measured one by 4 percentage points in the median, but by 19 to 28 in copper, TiN and AuAl₂, and in an earlier test by 38 in VN."}, "notes": ["The spectrum is that of independent particles, without local fields or spin–orbit coupling. The free electrons' damping isn't calculated, but taken as 0.1 eV. The transitions between bands are smeared by 0.1 eV, and their lifetimes, which would smooth peaks and dips, are left out.", "A reflectance is a flat surface's at normal incidence, and the colour is that of its mirror reflection in daylight. They and ε are means over polarisations. The film is free-standing and has that mean ε, and the sunlight is AM1.5G. The sphere is far smaller than the wavelength, and a value for a range is a mean over photon energy. The dip is the lowest clear local minimum from 390 to 750 nm, and its place is only rough.", "The lowest plasmon is taken as the first energy at which ε₁ rises through zero with an ε₂ under 2, or under 5 if that zero is sharp. The strongest peak of energy loss can lie far higher."], "caution": "The crystal's structure or ground state is in some doubt; see the notes after the results.", "structure": {"cell": {"a": 4.647}, "sites": [["Sc", "3c", 0, 0.5, 0.5], ["Sn", "1a", 0, 0, 0], ["B", "1b", 0.5, 0.5, 0.5]], "relaxed_in": "r²SCAN", "starting_structure": "a measured one from the Crystallography Open Database"}, "values": {"unscreened_plasma_energy_of_free_electrons_eV": 1.59, "lowest_plasmon_eV": 7.61, "interband_onset_eV": null, "reflectance_percent": {"450 nm": 50, "550 nm": 45, "633 nm": 46, "650 nm": 47}, "permittivity_at_633_nm": {"ε1": 7.8, "ε2": 17}, "dip_in_reflectance": {"wavelength_nm": 570, "reflectance_percent": 45}, "interband_ε2": {"0.5 eV": 17, "0.75 eV": 14, "1 eV": 13, "1.25 eV": 18, "1.5 eV": 20, "2 eV": 17, "3 eV": 15, "5 eV": 9.5}, "colour_CIELAB": {"L*": 74, "a*": 1, "b*": -4, "C*": 4}, "sunlight_absorbed_by_an_opaque_piece_percent": 52, "daylight_through_a_10_nm_film_percent": 25, "absorption_of_a_small_sphere_in_water_um2_per_um3": {"400 to 700 nm": 12, "700 to 1350 nm": 3.8}, "mean_interband_ε2_from_800_to_2500_nm": 16}, "ground_state": {"method": "r²SCAN", "program": "dft", "energy_above_hull_meV_per_atom": 0, "magnetic_order": "none"}, "notes_on_the_results": {"notes": ["The mean ε₁ first rises through zero at 0.38 eV, but with an ε₂ of 26 that is too damped to count as a plasmon. The lowest zero that is sharp, or has little loss, is the plasmon at 7.61 eV.", "Up to 8 eV, the mean ε₂ of the transitions between bands has local peaks of 21 at 1.6 eV and 20 at 2.6 eV. It is already over 1 at 0.3 eV, the lowest energy that is looked at, so no onset is given. A clear window, in which it stays under 1 just above the plasmon, is looked for only where the plasmon lies under 5 eV.", "The absorption of a small sphere of it in water has no strong, clear peak between 0.5 and 5 eV, but rises to 56 μm² per μm³ by 5 eV. The sphere's plasmon needs ε₁ near −3.5 and a small ε₂.", "The remaining notes are on the crystal's structure and ground state.", "Its volume ends 5% larger than in the measured structure from which it began, which is beyond the usual error."]}, "run_times": {"this_property": ["r²SCAN single point with independent-particle optics (5 atoms, 686 k-points, 45 empty bands): 85 s on 4 vCPUs (AMD EPYC)."]}}